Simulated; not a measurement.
{"formula": "RbInS2", "space_group": "C2/c", "property": "band gap under pressure", "method": {"name": "r²SCAN+rVV10, from cells of slightly less and more volume with the shape and atoms relaxed, at 0 K", "program": "our DFT code", "known_error": "In our tests of r²SCAN on nine mostly stiff crystals without moments, the gap's dE/d ln V was on average 1.0 eV from the measured one and its dE/dP 7 meV per GPa, though a soft crystal's error per GPa can be many times that."}, "notes": ["The remaining notes are on the crystal's structure and ground state.", "The gap in r²SCAN+rVV10 is typically 20 to 30% too narrow, by our tests."], "caution": "The crystal's structure or ground state is in some doubt; see the notes after the results.", "values": {"gap_slope_with_pressure_meV_per_GPa": 82.2, "gap_slope_with_log_volume_eV": -2.42, "least_direct_gap_slope_with_log_volume_eV": -2.37, "hydrostatic_bulk_modulus_GPa": 29.5}, "structure": {"cell": {"a": 11.079, "b": 11.079, "c": 15.595, "beta": 100.26}, "sites": [["Rb", "8f", 0.035, 0.1876, 0.3874], ["Rb", "8f", 0.2156, 0.4384, 0.1133], ["In", "8f", 0.1017, 0.1882, 0.6594], ["In", "8f", 0.1469, 0.4367, 0.8408], ["S", "4e", 0, 0.428, 0.25], ["S", "4e", 0, 0.9471, 0.25], ["S", "8f", 0.0467, 0.3129, 0.9391], ["S", "8f", 0.2031, 0.0627, 0.5623], ["S", "8f", 0.2404, 0.1878, 0.2495]], "relaxed_in": "r²SCAN+rVV10", "starting_structure": "a measured one from the Crystallography Open Database"}, "ground_state": {"method": "r²SCAN+rVV10", "program": "our DFT code", "energy_above_hull_meV_per_atom": 0, "band_gap_eV": 2.69, "magnetic_order": "none"}, "notes_on_the_results": {"notes": ["With 2% less and more volume (steps of 0.02 in ln V), and the shape and atoms relaxed, the pressure changes by +0.62 and −0.56 GPa, which is a bulk modulus of 29.5 GPa. Each 1% of volume changes a by 0.35%, b by 0.35% and c by 0.31%, and the angles too.", "The r²SCAN+rVV10 gap changes by +48 meV when squeezed and by −49 meV when stretched, so dE/d ln V is −2.42 eV and dE/dP is 82.2 meV per GPa.", "The least direct gap changes by +47 meV when squeezed and by −48 meV when stretched, so its dE/d ln V is −2.37 eV and its dE/dP is 80.2 meV per GPa.", "The remaining notes are on the crystal's structure and ground state.", "Only estimates put some other structures of this formula higher, so one may still be lower. They rest partly on a stored DFT result in ABINIT's r²SCAN, shifted by a fit to the scale of our DFT code's r²SCAN+rVV10, and partly on structures that a learned potential relaxed, and DFT didn't."]}, "run_times": {"this_property": ["Our DFT code, r²SCAN+rVV10 relaxation in a fixed cell, 7 runs (32 atoms, 48 k-points): from 28 s (3 steps) to 53 s (4 steps) on 16 vCPUs, summing to 4.3 min.", "Our DFT code, r²SCAN+rVV10 single point with band energies, 3 runs (32 atoms, 12 k-points, bands at 32 k-points): 17 to 23 s each on 16 vCPUs (AMD EPYC), summing to 59 s.", "Together these used 84 vCPU-minutes."]}}